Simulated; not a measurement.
{"formula": "RhPt2Cu", "space_group": "I4/mmm", "property": "plasma frequency and Fermi velocity", "method": {"name": "r²SCAN", "program": "The DFT code and BoltzTraP2 26.3.1", "known_error": "In our tests on 28 metals, its plasma frequencies missed the measured ones by 13% in the median and were mostly too high, most of all in the magnets Fe and FeSn, at 1.7 and 2.6 times the measured."}, "notes": ["BoltzTraP2 interpolated the bands from 6112 irreducible k-points. The sums over the Fermi surface are at 300 K, without spin–orbit coupling. The plasma frequency is Drude's, unscreened. All electrons are taken to have one mean free path λ, which isn't calculated. Correlations that make electrons heavier are left out.", "These are the figures of the magnetic order that is given, and can change much with that order."], "caution": "The crystal's structure or ground state is in some doubt; see the notes after the results.", "values": {"plasma_frequency_eV": 4.69, "rms_fermi_velocity_1e5_m_per_s": 3.31, "resistivity_times_mean_free_path_1e-16_ohm_m2": 9.71, "lowest_plasma_frequency_eV": 3.36, "highest_plasma_frequency_eV": 5.23, "resistivity_times_mean_free_path_along_best_axis_1e-16_ohm_m2": 8.26, "resistivity_times_mean_free_path_along_worst_axis_1e-16_ohm_m2": 14.9, "spin_polarisation_of_current_percent": 9}, "structure": {"cell": {"a": 3.838, "c": 7.622}, "sites": [["Rh", "2a", 0, 0, 0], ["Pt", "4d", 0, 0.5, 0.25], ["Cu", "2b", 0, 0, 0.5]], "relaxed_in": "r²SCAN", "starting_structure": "a calculated one from the Alexandria database"}, "ground_state": {"method": "r²SCAN", "program": "dft", "energy_above_hull_meV_per_atom": 29, "magnetic_order": "ferromagnetic", "kind_of_order_is_decided_in_this_method": false}, "notes_on_the_results": {"notes": ["The plasma frequency is 5.23 eV in the ab plane and 3.36 along c, with a root mean square of 4.69.", "The resistivity times λ is 8.26 × 10⁻¹⁶ Ω m² in the ab plane and 14.9 along c, with a harmonic mean of 9.71.", "The mean plasma frequency is 3.46 eV for the majority spin and 3.16 eV for the minority spin, which add in squares. In these sums the two spins have 0.68 and 0.39 states per eV and atom, with root-mean-square velocities of 3.07 and 3.70 × 10⁵ m/s. With one relaxation time, the current's spin polarisation is 9%, in favour of the majority spin.", "The remaining notes are on the crystal's structure and ground state.", "The crystal lies 29 meV per atom above another structure of this formula, one from Alexandria in space group Cmmm.", "The magnetic order is undecided, since the lowest states are too close to rank with confidence. DFT often gives a metal weak moments that the real one lacks, so this one's may not be real.", "The moments vanish in a run with spin–orbit coupling, so the magnetic order that is given may exist only without it."]}, "run_times": {"this_property": ["r²SCAN single point with band energies, 17 runs (4 atoms, 3,456 k-points, spin-polarised): from 7 s (bands at 320 k-points) to 39 s (bands at 873 k-points) on 16 vCPUs, summing to 4.8 min.", "BoltzTraP2, band interpolation and Boltzmann transport, 4 runs (4 atoms): from 13 s (14 bands, 163 irreducible k-points) to 51 s (14 bands, 2,041 irreducible k-points) on 4 vCPUs (AMD EPYC), summing to 1.8 min.", "BoltzTraP2, band interpolation and Boltzmann transport (4 atoms, 14 bands, 6,112 irreducible k-points): 3.6 min on 32 vCPUs (AMD EPYC).", "Together these used 3.3 vCPU-hours."]}}